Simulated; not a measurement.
{"formula": "LaAg2", "space_group": "Imma", "property": "electron–phonon coupling and superconductivity", "method": {"name": "Harmonic phonons and their coupling to the electrons by linear response in r²SCAN, without spin–orbit coupling, and then the isotropic Eliashberg equations, with an assumed μ* of 0.13, the conventional value (arXiv:cond-mat/9604124), which we take at the phonons' root mean square energy", "program": "dft", "known_error": "In our tests on 39 superconductors it gave 0.3 to 5.5 times the measured transition temperature, and typically 1.3 times, on 20 its λ was typically 1.5 times the value inferred from experiment, and a few metals that hardly superconduct, or don't, got transitions of up to 12 K."}, "notes": ["The mesh of phonons stands for a supercell 13 Å wide. The electrons' smearing of 0.4 eV, with which the phonons were calculated, can hide a weak charge-density wave. For the sums over the Fermi surface, the phonons and their coupling were interpolated onto a much denser mesh.", "Our own script gets the gap at 0 K, which is Δ and not 2Δ, from the isotropic transition by Mitrović's fit, the coherence length from that gap, and the penetration depth from λ and the plasma energy, as means over directions for a crystal without defects."], "caution": "Some of these results are doubtful; see the notes after them.", "values": {"electron_phonon_coupling_lambda": 0.57, "lambda_by_the_element_that_moves": {"La": 0.23, "Ag": 0.33}, "three_lowest_branches_share_of_lambda_percent": 39, "most_strongly_coupled_share_of_the_zone_that_gives_half_of_lambda_percent": 44, "superconducting_temperature_K": 0.96, "superconducting_temperature_at_other_mu_star_K": {"0.10": 1.5, "0.16": 0.57}, "superconducting_temperature_anisotropic_K": 1.0, "superconducting_temperature_by_mcmillans_formula_K": 1.1, "superconducting_temperature_by_allen_and_dynes_formula_K": 1.1, "superconducting_gap_meV": 0.15, "gap_spread_percent": 38, "london_penetration_depth_nm": 63, "coherence_length_nm": 380, "sommerfeld_coefficient_with_phonon_enhancement_mJ_per_K2_per_mol_of_formula_units": 9.0, "states_of_both_spins_at_fermi_level_per_eV_per_atom": 0.81, "plasma_energy_eV": 3.9, "root_mean_square_fermi_speed_1e6_m_per_s": 0.42, "coupling_weighted_logarithmic_mean_phonon_energy_meV": 7.4, "coupling_weighted_root_mean_square_phonon_energy_meV": 8.9, "lambda_times_mean_square_phonon_energy_meV2": 45, "phonon_energy_below_which_half_of_lambda_lies_meV": 7.7, "highest_phonon_energy_meV": 19}, "structure": {"cell": {"a": 4.805, "b": 7.388, "c": 8.253}, "sites": [["La", "4e", 0, 0.25, 0.0338], ["Ag", "8h", 0, 0.0414, 0.6653]], "relaxed_in": "r²SCAN", "starting_structure": "a calculated one from the Materials Project"}, "ground_state": {"method": "r²SCAN", "program": "dft", "energy_above_hull_meV_per_atom": 0, "magnetic_order": "none"}, "notes_on_the_results": {"notes": ["The anisotropic transition temperature is from equations that let the gap vary over the Fermi surface, and follow the density of states away from the Fermi level. At a quarter of that temperature, the middle 90% of the states at the Fermi level have gaps of 0.13 to 0.19 meV, a spread of 38% of their mean.", "With an eighth of the points on the mesh for the Fermi surface, λ comes out within 1%, and the transition within 0.1 K. The full mesh's density of states is within 3% of the converged one. The phonons' own mesh wasn't refined. At q = (0, 0.5, 0.5) and q = (0.5, 0, 0.5) in the reciprocal axes of the cell that is given, where a distortion would double the primitive cell, the phonons are merely interpolated, so an instability there could be missed.", "The remaining notes are on the crystal's structure and ground state.", "Learned potentials relaxed some other structures of this formula and put them higher, and DFT didn't calculate them, so one may still be lower."]}, "run_times": {"this_property": ["r²SCAN single point, 2 runs (6 atoms): 4 s (75 k-points) and 12 s (576 k-points) on 4 vCPUs (Intel Xeon).", "r²SCAN relaxation (6 atoms, 288 k-points, 2 steps): 9 s on 4 vCPUs (Intel Xeon).", "r²SCAN DFPT electron–phonon coupling with its ground state, Boltzmann resistivity and Eliashberg equations (6 atoms, 432 k-points, 16-point q-mesh, 8,192-point fine k- and q-mesh): 33 min on 60 vCPUs (AMD EPYC).", "Together these used 34 vCPU-hours."]}}